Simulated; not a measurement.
{"formula": "Na3AuO2", "space_group": "P4_2/mnm", "property": "Seebeck coefficient against doping and temperature", "of": {"carriers": "electrons"}, "method": {"name": "Boltzmann equation at a constant relaxation time, on r²SCAN's bands with spin–orbit coupling", "program": "The DFT code and BoltzTraP2 26.3.1", "known_error": "In our only tests with gaps over 1 eV in r²SCAN, on three oxides and TiCoSb, whose gaps reach 2.2 eV, it fell short of all 14 measured coefficients, typically by a third. Our checks add no k-points between the lines that a note describes, so a value can occasionally be off by several times what they show, above all where many bands cross near an edge, as in a supercell."}, "notes": ["Each mass is that of one parabolic band with as many electrons and the same conductivity or Seebeck coefficient.", "The values without an axis are for grains of all orientations side by side.", "While one sign of carrier conducts, the coefficient depends on how the relaxation time changes with energy, and not on its length. The second set of values has scattering in proportion to the density of states, which in doped crystals missed measurements by more, nearly always falling short, and sometimes had the wrong sign.", "Doping only moves the Fermi level in the static crystal's bands, which is crude at 10²¹ per cm³. Phonon drag and polarons are left out, and whether the crystal can be so doped or so heated isn't calculated.", "The remaining notes are on the crystal's structure and ground state.", "In our tests on compounds of Rh, Ir, Pd, Pt or Au with oxygen or a halogen, the gap in r²SCAN was typically 30 to 50% narrower than HSE06's, which may itself be too wide."], "caution": "Some of these results are doubtful; see the notes after them.", "structure": {"cell": {"a": 9.655, "c": 4.566}, "sites": [["Na", "4f", 0.1561, 0.1561, 0], ["Na", "8i", 0.1507, 0.4857, 0], ["Au", "4g", 0.1672, 0.8328, 0], ["O", "8i", 0.0167, 0.6898, 0]], "relaxed_in": "r²SCAN", "starting_structure": "a calculated one from the Materials Project"}, "values": {"net_doping_per_cm3": [1e+18, 1e+19, 1e+20, 1e+21], "seebeck_coefficient_microvolt_per_K": {"300 K": [-536, -340, -160, -72], "600 K": [-648, -450, -261, -118], "900 K": [-712, -514, -319, -143]}, "seebeck_coefficient_with_scattering_by_density_of_states_microvolt_per_K": {"300 K": [-485, -290, -116, 4], "600 K": [-575, -377, -186, -34], "900 K": [-631, -433, -238, -69]}, "seebeck_coefficient_by_axis_microvolt_per_K": {"a": {"300 K": [-542, -346, -163, -58], "600 K": [-642, -444, -252, -100], "900 K": [-699, -501, -306, -129]}, "c": {"300 K": [-525, -329, -155, -99], "600 K": [-660, -463, -278, -145], "900 K": [-734, -536, -342, -163]}}, "conductivity_over_relaxation_time_1e18_per_ohm_m_s": {"300 K": [0.02, 0.2, 2.0, 18], "600 K": [0.019, 0.18, 1.8, 16], "900 K": [0.016, 0.16, 1.6, 14]}, "conductivity_over_relaxation_time_by_axis_1e18_per_ohm_m_s": {"a": {"300 K": [0.02, 0.2, 2.0, 17], "600 K": [0.018, 0.18, 1.8, 14], "900 K": [0.015, 0.15, 1.5, 12]}, "c": {"300 K": [0.021, 0.2, 1.9, 18], "600 K": [0.019, 0.19, 1.8, 19], "900 K": [0.018, 0.18, 1.8, 17]}}, "undoped_seebeck_coefficient_microvolt_per_K": {"900 K": -1096}, "undoped_seebeck_coefficient_with_scattering_by_density_of_states_microvolt_per_K": {"900 K": -1110}, "undoped_seebeck_coefficient_by_axis_microvolt_per_K": {"a": {"900 K": -1065}, "c": {"900 K": -1149}}, "undoped_conductivity_over_relaxation_time_1e18_per_ohm_m_s": {"900 K": 5.3e-05}, "undoped_conductivity_over_relaxation_time_by_axis_1e18_per_ohm_m_s": {"a": {"900 K": 5.1e-05}, "c": {"900 K": 5.7e-05}}, "undoped_carriers_of_each_sign_per_cm3": {"900 K": 3100000000000000.0}, "fermi_level_above_the_conduction_band_bottom_eV": {"300 K": [-0.1, -0.04, 0.04, 0.21], "600 K": [-0.25, -0.13, 0.0, 0.18], "900 K": [-0.44, -0.26, -0.08, 0.15]}, "conductivity_mass_in_electron_masses": {"300 K": [1.4, 1.4, 1.4, 1.6], "600 K": [1.5, 1.5, 1.6, 1.8], "900 K": [1.7, 1.8, 1.8, 2.1]}, "seebeck_mass_in_electron_masses": {"300 K": [1.4, 1.4, 1.5, 2.5], "600 K": [1.7, 1.7, 1.7, 2.2], "900 K": [1.8, 1.8, 1.8, 1.9]}, "highest_power_factor_over_relaxation_time_1e10_W_per_m_K2_s": {"300 K": 9.2, "600 K": 22, "900 K": 29}, "doping_at_that_power_factor_per_cm3": {"300 K": 1e+21, "600 K": 1e+21, "900 K": 8e+20}, "seebeck_coefficient_at_that_power_factor_microvolt_per_K": {"300 K": -72, "600 K": -118, "900 K": -162}, "with_a_coefficient_of_at_least_100_microvolt_per_K": {"highest_power_factor_over_relaxation_time_1e10_W_per_m_K2_s": {"300 K": null}, "doping_at_that_power_factor_per_cm3": {"300 K": null}, "seebeck_coefficient_at_that_power_factor_microvolt_per_K": {"300 K": null}}, "gap_of_these_bands_eV": 1.97}, "ground_state": {"method": "r²SCAN", "program": "dft", "energy_above_hull_meV_per_atom": 0, "magnetic_order": "none"}, "notes_on_the_results": {"notes": ["The bands have a gap of 1.97 eV, against a gap of 2.05 eV without spin–orbit coupling.", "Within 0.3 eV of their bottom, the conduction bands have minima at Γ (one valley), at Z (one valley, shared by 2 bands, 0.20 eV higher) and at M (one valley, 0.27 eV higher). Valleys with a barrier of under 15 meV between them count as one. Where two bands cross, the interpolation can make the crossing look like a valley.", "The sums count the calculated bands' states within 1.2 eV of the band edges, with BoltzTraP2's limit on the Fermi function's argument (fd._FD_XMAX) set to 60. For the second set, our script finds the mean squared velocity at each energy in bins of 0.005 meV, on up to eight randomly shifted k-meshes.", "BoltzTraP2 interpolated the bands from 198 k-points that symmetry leaves distinct, and misses further points near the edges by about 1 meV. The crystal's lattice planes lie up to 9.7 Å apart, so each k-point near a band edge was put on a line of 12 across the zone, at right angles to those planes. As a check, the sums were repeated with lines of half as many, with other random shifts. That changes the given tables of Seebeck coefficients and conductivities by 5% or less, with a coefficient's size taken as at least 86 μV/K and at most 500. Any that it changes by over 5%, or doesn't give, is null, as is an axis's coefficient wherever its conductivity is. So is any mass or power factor that rests on one, or itself changes by over 10%, or whose best doping isn't settled.", "The undoped values hang on the gap, and the coefficient above all on the assumption that electrons and holes have the same relaxation time. At 900 K they hold only for a perfect crystal, since a real one's defects can outnumber so few carriers. At 300 and 600 K so few carriers cross the gap that they aren't given.", "The highest power factor is sought among the dopings of 10¹⁷ to 10²¹ per cm³ that give the coefficient the carriers' own sign, and leave the Fermi level within 0.5 eV of the gap. At 300 and 600 K it is still rising at one of those limits. At 300 K its coefficient is under 100 μV/K in size, so the carriers' own conduction of heat would leave a poor thermoelectric."]}, "run_times": {"this_property": ["r²SCAN+SOC single point with band energies, 3 runs (24 atoms, 24 k-points): from 25 s (bands at 18 k-points) to 71 s (bands at 58 k-points) on 16 vCPUs, summing to 2.2 min.", "r²SCAN+SOC single point with band energies (24 atoms, 24 k-points, bands at 139 k-points): 77 s on 16 vCPUs (Intel Xeon).", "BoltzTraP2, band interpolation and Boltzmann transport, 2 runs (24 atoms, 12 bands): 12 s (95 irreducible k-points) and 17 s (198 irreducible k-points) on 4 vCPUs (AMD EPYC).", "BoltzTraP2, band interpolation and search for valleys (24 atoms, 12 bands, 65 irreducible k-points): 2 s on 4 vCPUs (AMD EPYC).", "Together these used 58 vCPU-minutes."]}}